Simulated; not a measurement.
{"formula": "MnFeSn4", "space_group": "I422", "property": "electric field gradients and quadrupole couplings", "method": {"name": "r²SCAN", "program": "dft", "known_error": "In our tests on 74 crystals, none a known magnet or with a U, 83 quadrupole couplings lay typically 10% from the measured ones, but small ones can be far off, and in four salts with nearly degenerate d orbitals Fe's Mössbauer splittings were mostly 1.6 to 3 times too large."}, "notes": ["The gradients are for atoms at rest. Vzz is the tensor's principal value of largest size. A coupling is the size of eQVzz/h, for the isotope's tabulated quadrupole moment Q (Stone, IAEA, INDC(NDS)-0833, 2021).", "Spin–orbit coupling is left out, which can move the gradients at and beside Sn. In our tests it moved some heavy elements' by next to nothing, and Bi's in Bi₂Se₃ by over half.", "The remaining notes are on the crystal's structure and ground state.", "r²SCAN puts the magnetic metals Cr, Fe and Co too low in energy beside many of their compounds, so one that has been made can seem unstable, most of all where that element is among its competing phases. r²SCAN puts grey tin, the reference for Sn, about 0.1 eV per atom too far below white tin, the metal (against the real difference in Mehl et al., arXiv:2010.07168). So a metal's formation energy can be about 0.1 eV too high for each Sn atom, as our fit to measured intermetallics also finds, with a wide scatter. That changes its energy above the hull only where elemental Sn is a competing phase.", "r²SCAN can give a metal moments that are too large, or that the real one lacks, and can choose the wrong order."], "caution": "Some of these results are doubtful; see the notes after them.", "structure": {"cell": {"a": 6.663, "c": 5.406}, "sites": [["Mn", "2a", 0, 0, 0], ["Fe", "2b", 0, 0, 0.5], ["Sn", "8j", 0.3385, 0.8385, 0.25]], "relaxed_in": "r²SCAN", "starting_structure": "a calculated one from the Materials Project"}, "values": {"sites": {"Mn": {"Vzz_1e21_V_per_m2": -4.1, "asymmetry": 0.09, "Vzz_axis": "along c (towards a neighbouring Fe)", "isotope": "55Mn", "quadrupole_coupling_size_MHz": 32.7, "highest_NQR_line_MHz": 9.8}, "Fe": {"Vzz_1e21_V_per_m2": -4.03, "asymmetry": 0.21}, "Sn": {"Vzz_1e21_V_per_m2": -13.7, "asymmetry": 0.2}}}, "ground_state": {"method": "r²SCAN", "program": "dft", "energy_above_hull_meV_per_atom": 88, "magnetic_order": "antiferromagnetic"}, "notes_on_the_results": {"notes": ["By Löwdin's projections, Mn's d orbitals hold 5.76 electrons, and dxy + dx²−y² − (dxz + dyz)/2 − dz² is −0.11, with z along the axis of Vzz. These counts move charge from anions to cations, so they compare only between sites with like neighbours, and to about 0.03 electron. A positive imbalance makes Vzz more positive, but uneven p orbitals, which aren't counted, often outweigh it.", "At Fe and Sn, a coarser mesh of k-points may change the gradient by up to a quarter, or by 0.04 × 10²¹ V/m² where it is small.", "The gradients are those of the magnetic state, whose order, uneven filling of the orbitals or slight distortion can give a site a gradient or an asymmetry that the structure's symmetry forbids. Where it makes a site's atoms differ, the largest is given. Vzz runs from −13.7 to −11.8 at Sn. An NQR line leaves out the hyperfine field of that order, which would split it.", "The remaining notes are on the crystal's structure and ground state.", "In its magnetic order, a distortion strains the crystal by up to 0.2% and shifts atoms by up to 0.01 Å, which is averaged out in the structure that is given."]}, "run_times": {"this_property": ["r²SCAN single point with electric field gradients, 2 runs (12 atoms, spin-polarised): 42 s (384 k-points) and 71 s (768 k-points) on 16 vCPUs (AMD EPYC).", "r²SCAN single point (12 atoms, 384 k-points, spin-polarised): 54 s on 16 vCPUs (AMD EPYC).", "Together these used 45 vCPU-minutes."]}}